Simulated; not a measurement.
{"formula": "Li4Y3PuTe8", "space_group": "R-3m", "property": "magnetic ground state among collinear orders", "method": {"name": "r²SCAN+rVV10", "program": "dft", "known_error": "On compounds of Ce, Yb and the actinides in our tests, it told rightly whether a magnet has a net moment or is an antiferromagnet in 29 of 41, and gave moments to 30 of 43 that have no magnetic order."}, "notes": ["The moments are spins alone, and a site's is that within a sphere whose radius is about 0.4 of its atom's shortest bond.", "The values with spin–orbit coupling rest on a further run, with no atom moved and the spins started along c. All the others leave it out. A small change in an actinide's spin doesn't show that the coupling matters little.", "A partly filled 5f shell has several states in r²SCAN, and a calculation can end in one that is up to 0.1 eV per atom above the lowest, with another gap and another ranking of the magnetic orders.", "The moments on plutonium are the spins alone, without the orbital moment, which opposes the spin and is usually as large or larger. The real moments on plutonium, and their order, may be quite different, or they may vanish. With five 5f electrons plutonium's real moment is about 1 μB at most, and with six it is zero, so a larger spin here doesn't mean a larger real moment.", "With moments on an open 5f shell, the gap in r²SCAN+rVV10 was typically one to two thirds of HSE06's in our tests, both without spin–orbit coupling, which may narrow them."], "caution": "Some of these results are doubtful; see the notes after them.", "structure": {"cell": {"a": 8.702, "c": 21.033}, "sites": [["Li", "3a", 0, 0, 0], ["Li", "9e", 0.5, 0, 0], ["Y", "9d", 0.5, 0, 0.5], ["Pu", "3b", 0, 0, 0.5], ["Te", "6c", 0, 0, 0.2516], ["Te", "18h", 0.1643, 0.8357, 0.0811]], "relaxed_in": "r²SCAN+rVV10", "starting_structure": "a calculated one from the Alexandria database"}, "values": {"magnetic_order": "ferromagnetic", "kind_of_order_is_decided_in_this_method": false, "net_moment_μB_per_formula_unit": 5.0, "magnetisation_T": 0.13, "site_moments_μB": {"Pu": 4.95}, "with_spin_orbit": {"sizes_of_spin_moments_μB": {"Pu": 4.77}, "net_spin_moment_μB_per_formula_unit": 4.87}, "without_it_on_the_same_k_points": {"sizes_of_spin_moments_μB": {"Pu": 4.95}, "net_spin_moment_μB_per_formula_unit": 5.0}, "list_of_orders_from_another_structure_or_filling": [{"order": "spins opposed in 1/3 of the Pu–Pu pairs at 8.63 Å", "energy_meV_per_magnetic_atom": -3.7}, {"order": "spins opposed in all of the Pu–Pu pairs at 8.63 Å", "energy_meV_per_magnetic_atom": -1.5}, {"order": "parallel spins", "energy_meV_per_magnetic_atom": 0}]}, "ground_state": {"method": "r²SCAN+rVV10", "program": "dft", "energy_above_hull_meV_per_atom": 2}, "notes_on_the_results": {"notes": ["By their coarse meshes of k-points, the list's energies can be several meV off.", "The runs in the list of orders had another structure, spin state or filling of the orbitals than the ground state, so their energies don't measure the coupling of its spins.", "The magnetic order is undecided, since the lowest states are too close to rank with confidence. One of them has opposed spins and no net moment, and the values are for another.", "No state is clearly lower than this one, of those found from nine collinear starts. The list's distances and energies, per Pu, are from rougher runs with fewer k-points, on one structure close to the final one. With the two compared states relaxed and with the full k-points, the best other state lies 0.3 meV per Pu lower. That is so slight that parallel spins are shown by convention.", "Parallel spins gain 235 meV per Pu on leaving the crystal's symmetry, under which the electrons share a degenerate level's orbitals equally. That comes from filling some of those orbitals rather than others, together with the distortion, and mostly from the filling if the atoms hardly move.", "Spin–orbit coupling, which the search of orders leaves out, splits an f shell's levels by itself, so the real crystal may gain nothing by distorting."]}}